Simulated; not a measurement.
{"formula": "ThC", "space_group": "Fm-3m", "property": "relaxed structure and ground state", "method": {"name": "BLYP", "program": "dft", "in_general": "The crystal is relaxed with density functional theory in a plane-wave PAW code, using BLYP, a GGA functional, with spin. DFT starts from a learned potential's guess (PET-MAD or PET-OMat) where that lies near the starting structure, and from the starting structure too where the guess goes far. A few collinear magnetic orders are tried wherever a moment survives, and the relaxation keeps the starting symmetry unless such an order lowers it. All this is at 0 K, for perfectly ordered crystals, without zero-point energy, spin–orbit coupling, a Hubbard U or long-range dispersion forces."}, "notes": ["Thorium has no stable isotope, so this crystal is radioactive."], "values": {"volume_Å3_per_atom": 19.98, "density_g_per_cm3": 10.14, "formation_energy_eV_per_atom": -0.362, "band_gap_eV": 0.0, "magnetic_order": "none"}, "structure": {"cell": {"a": 5.427}, "sites": [["Th", "4a", 0, 0, 0], ["C", "4b", 0.5, 0.5, 0.5]], "relaxed_in": "BLYP", "starting_structure": "a calculated one from the Materials Project", "before_relaxation": {"space_group": "Fm-3m", "cell": {"a": 5.363}, "sites": [["Th", "4a", 0, 0, 0], ["C", "4b", 0.5, 0.5, 0.5]]}}, "notes_on_the_results": {"notes": ["Relaxed ThC: space group Fm-3m, 2 atoms in the primitive cell, 19.98 Å³ per atom, 10.14 g/cm³", "Neighbours: Th has 6 C at 2.71 Å and 12 Th at 3.84 Å [ThC₆ octahedron]. C has 6 Th at 2.71 Å.", "Formation energy: −0.362 eV per atom, from fcc Th (space group Fm-3m) and graphite (space group P6_3/mmc).", "Magnetism: no moments. No lower state came from starting with parallel spins.", "Band gap (BLYP): none, so it is a metal. The density of states at the Fermi level, averaged over about 0.1 eV, is 0.43 per eV per atom."]}, "run_times": {"this_calculation": ["BLYP single point, 4 runs (2 atoms): from 3 s (6×6×6 k-mesh, spin-polarised) to 3 s (11×11×11 k-mesh, spin-polarised, light settings) on 4 vCPUs (AMD EPYC), summing to 12 s.", "BLYP relaxation, 2 runs (2 atoms): 5 s (14×14×14 k-mesh, 5 steps) and 5 s (17×17×17 k-mesh, 4 steps) on 4 vCPUs (AMD EPYC).", "BLYP single point with band energies (2 atoms, 10×10×10 k-mesh, bands at 177 k-points): 3 s on 4 vCPUs (AMD EPYC).", "Together these used 1.7 vCPU-minutes."]}}